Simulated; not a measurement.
{"formula": "TlSbF6", "space_group": "R-3m", "property": "a calculation that gave no result", "of": {"calculation": "band gap's change with temperature"}, "method": {"name": "the non-adiabatic theory of Allen, Heine and Cardona, with r²SCAN's electrons and harmonic phonons from displaced atoms in a supercell", "program": "VASP 6.6.1, and our DFT code for the ground state and the response to a field"}, "notes": ["The remaining notes are on the crystal's structure and ground state.", "A real form can lie above another if it is made at high pressure or temperature. DFT can also misrank two forms, as r²SCAN puts rutile above anatase, and hcp Co above bcc.", "Without spin–orbit coupling, the gap in r²SCAN of a halide of Tl or Pb is typically about 10% too narrow."], "caution": "The crystal's structure or ground state is in some doubt; see the notes after the results.", "structure": {"cell": {"a": 7.754, "c": 7.717}, "sites": [["Tl", "3a", 0, 0, 0], ["Sb", "3b", 0, 0, 0.5], ["F", "18h", 0.114, 0.886, 0.6451]], "relaxed_in": "r²SCAN", "starting_structure": "a calculated one from the Materials Project"}, "ground_state": {"method": "r²SCAN", "program": "our DFT code", "energy_above_hull_meV_per_atom": 6, "magnetic_order": "none"}, "notes_on_the_results": {"notes": ["In r²SCAN it has an imaginary phonon, of 5i meV, at Γ, so there are no harmonic vibrations to average over. So soft a mode depends on the functional and the meshes, and needn't mean that the crystal distorts.", "The remaining notes are on the crystal's structure and ground state.", "The crystal lies 6 meV per atom above another structure of this formula, one built by analogy with a form of TlAsF₆, in space group R-3."]}, "run_times": {"this_calculation": ["Our DFT code, r²SCAN single point (8 atoms, 80 k-points): 5 s on 4 vCPUs (AMD EPYC).", "Our DFT code, r²SCAN DFPT permittivity and Born charges with their ground state (8 atoms, 80 k-points, further k-points of its own for the field's response): 18 s on 4 vCPUs (AMD EPYC).", "The learned potential PET-OMAD, relaxation, and quasi-harmonic phonons in supercells (8-atom unit cell): 89 s on 4 vCPUs (AMD EPYC).", "The learned potential PET-MAD, relaxation, and quasi-harmonic phonons in supercells (8-atom unit cell): 89 s on 4 vCPUs (Intel Xeon)."]}}